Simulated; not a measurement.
{"formula": "Al4GeO8", "space_group": "C2/m", "property": "spin–orbit splittings at the band edges", "method": {"name": "r²SCAN with spin–orbit coupling", "program": "dft", "known_error": "In our tests on 11 semiconductors with no atom heavier than tellurium, r²SCAN's split-off energies were typically 5% under the measured ones (in Carrier and Wei, arXiv:cond-mat/0403409), while its gaps are usually too narrow, and its spin splittings have had only one test against measurement (Sakano et al., arXiv:1205.3005)."}, "notes": ["The bands, and so the gap, were made self-consistent with spin–orbit coupling, with no atom moved.", "The crystal has an inversion, which with time reversal keeps every level twofold, so no band's spins are split.", "Coordinates of k are in the reciprocal axes of the conventional cell.", "The remaining notes are on the crystal's structure and ground state.", "The gap in r²SCAN is typically 20 to 30% too narrow, by our tests."], "values": {"r²SCAN_gap_without_the_coupling_eV": 4.8, "r²SCAN_gap_with_the_coupling_eV": 4.8, "valence_top_at": "near k = (0.69, 0, −0.35)", "conduction_bottom_at": "Γ", "valence_spin_splitting_meV": 0, "valence_spin_splitting_coefficient_α_eV_Å": 0, "conduction_spin_splitting_meV": 0, "conduction_spin_splitting_coefficient_α_eV_Å": 0}, "structure": {"cell": {"a": 11.729, "b": 2.911, "c": 9.144, "beta": 124.61}, "sites": [["Al", "4i", 0.2395, 0, 0.6357], ["Al", "4i", 0.4622, 0, 0.2855], ["Ge", "2a", 0, 0, 0], ["O", "4i", 0.1073, 0, 0.6901], ["O", "4i", 0.165, 0, 0.2206], ["O", "4i", 0.3558, 0, 0.5402], ["O", "4i", 0.4385, 0, 0.0771]], "relaxed_in": "r²SCAN", "starting_structure": "a calculated one, made by putting other elements into a structure from the Materials Project or the Crystallography Open Database and relaxing it with the learned potential PET-OMat"}, "ground_state": {"method": "r²SCAN", "program": "dft", "energy_above_hull_meV_per_atom": 15, "magnetic_order": "none"}, "notes_on_the_results": {"notes": ["Without the coupling, neither edge is a threefold level that lies clear of the other bands, so no split-off energy is given."]}, "run_times": {"this_property": ["r²SCAN+SOC single point with band energies (13 atoms, 80 k-points, with a search for the band edges): 36 s on 16 vCPUs (AMD EPYC)."]}}